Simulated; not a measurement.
{"formula": "CoZr2S4", "space_group": "Cm", "property": "effective masses", "method": {"name": "r²SCAN without spin–orbit coupling or phonons, as the bare bands' conductivity masses, averaged over each edge's carriers at 300 K", "program": "The DFT code and BoltzTraP2 26.3.1", "known_error": "We have no test on magnets, whose masses depend strongly on the functional."}, "notes": ["A carrier's mass is the harmonic mean over directions.", "The distance to the next band is the least at one k-point, among the states within 0.1 eV of the edge.", "The masses are averaged over magnetic domains.", "A density-of-states mass is that of one band with both spins which would hold as many carriers.", "The moments are held in their order, which a real crystal may have lost at 300 K. Another order, even of nearly the same energy, can halve or double a heavy mass.", "The remaining notes are on the crystal's structure and ground state.", "r²SCAN's large moments can open a gap in a chalcogenide or pnictide of Fe, Co or Ni that is really a metal, as FeSe is, though a real gap may also be over twice as wide.", "r²SCAN can choose the wrong magnetic order, or give one to a crystal that really has none.", "r²SCAN puts the magnetic metals Cr, Fe and Co too low in energy beside many of their compounds, so this crystal's energy above the hull may be too high."], "caution": "Some of these results are doubtful; see the notes after them.", "values": {"electron_mass_mₑ": 0.63, "electron_masses_by_direction_mₑ": {"at 14° from the normal to the bc plane": 0.38, "along b": 0.84, "at 14° from c": 1.1}, "electron_density_of_states_mass_mₑ": 0.54, "effective_density_of_conduction_states_at_300_K_per_cm3": 1e+19, "distance_to_the_next_conduction_band_of_its_spin_eV": 0.33, "distance_to_the_conduction_bottom_of_the_other_spin_eV": 0.13, "hole_mass_mₑ": 2.1, "hole_masses_by_direction_mₑ": {"at 2° from a": 1.5, "along b": 1.7, "at 2° from the normal to the ab plane": 6.0}, "hole_density_of_states_mass_mₑ": 2.8, "effective_density_of_valence_states_at_300_K_per_cm3": 1.2e+20, "distance_to_the_next_valence_band_of_its_spin_eV": 0.03, "distance_to_the_valence_top_of_the_other_spin_eV": 0.2}, "structure": {"cell": {"a": 13.263, "b": 3.669, "c": 6.32, "beta": 117.77}, "sites": [["Co", "2a", 0, 0, 0], ["Zr", "2a", 0.1778, 0, 0.4995], ["Zr", "2a", 0.6751, 0, 0.0109], ["S", "2a", 0.0517, 0, 0.7096], ["S", "2a", 0.3036, 0, 0.2956], ["S", "2a", 0.5441, 0, 0.2108], ["S", "2a", 0.8033, 0, 0.7916]], "relaxed_in": "r²SCAN", "starting_structure": "a calculated one from the Materials Project"}, "ground_state": {"method": "r²SCAN", "program": "dft", "energy_above_hull_meV_per_atom": 43, "magnetic_order": "ferromagnetic", "kind_of_order_is_decided_in_this_method": false}, "notes_on_the_results": {"notes": ["The real crystal may be a metal, without these band edges.", "The magnetic cell is twice as large as the crystal's primitive cell. That folds the bands, so the next band can be the same one, brought from another wavevector.", "The remaining notes are on the crystal's structure and ground state.", "The magnetic order is undecided, since an order that lay near or below parallel spins in rougher runs has no final run on this structure.", "A distortion to a lower symmetry strains the crystal by up to 0.3% and shifts atoms by up to 0.07 Å, which is averaged out in the structure that is given."]}, "run_times": {"this_property": ["r²SCAN single point with band energies, 6 runs (14 atoms, 180 k-points, spin-polarised): from 38 s (bands at 1 k-point) to 98 s (bands at 290 k-points) on 16 vCPUs (AMD EPYC), summing to 7.2 min.", "BoltzTraP2, band interpolation and Boltzmann transport (14 atoms, 12 bands, 631 irreducible k-points): 10 s on 4 vCPUs (Intel Xeon).", "Together these used 1.9 vCPU-hours."]}}